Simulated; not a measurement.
{"formula": "LiPd4P2", "space_group": "Cmmm", "property": "orbital make-up of the electronic states", "method": {"name": "r²SCAN, with Löwdin's projections of the states", "program": "our DFT code", "known_error": "In our tests on 61 crystals, our DFT code and VASP agreed within 0.05 eV on a centre and 1 point on a share nine times in ten, but another choice of orbitals often changes a share by 10 to 60% of itself, and typically moves a centre by 0.1 eV, or by 0.3 for an early metal's d and 0.7 for a metal's p."}, "notes": ["Our DFT code projects the states on free atoms' orbitals, made orthogonal by Löwdin's method, and our own script averages over energy, so counts and shares are approximate.", "A shell's centre is the mean energy of the middle 80% of its filled states, over all its element's atoms, and its marks are the means around their 10% and 90% points. Its count includes its share of the bonds, so a formally empty shell has one too.", "Energies are from the Fermi level, and states are counted down to −12 eV, or −17 for P 3p. A shell may have gaps between its marks, so its centre is a mean and needn't be a level. Weight in a distant band can pull a mark far out, and the centre too.", "Densities of states are of both spins, and are converged to about 5%, except beside narrow peaks and in dips. Those at the Fermi level are averaged over about 0.1 eV, so beside a steep edge they take in its tail.", "The rest of the states lies in shells that aren't named, such as most elements' outer s, or in no orbital, as between the atoms. Most metals' empty p shells aren't projected on, so their neighbours' counts and shares take in part of that weight."], "structure": {"cell": {"a": 4.097, "b": 12.704, "c": 4.101}, "sites": [["Li", "2a", 0, 0, 0], ["Pd", "4i", 0, 0.3327, 0], ["Pd", "4j", 0, 0.1714, 0.5], ["P", "4j", 0, 0.415, 0.5]], "relaxed_in": "r²SCAN", "starting_structure": "a calculated one from the Open Quantum Materials Database"}, "values": {"filled_shells": {"Pd 4d": {"electrons_per_atom": 9.3, "centre_eV": -3.22, "lower_mark_eV": -5.4, "upper_mark_eV": -1.4}, "P 3p": {"electrons_per_atom": 3.5, "centre_eV": -5.0, "lower_mark_eV": -7.9, "upper_mark_eV": -1.0}}, "states_at_the_fermi_level_per_eV_per_atom": 0.32, "mean_states_per_eV_per_atom_in_ranges_from_the_fermi_level": {"−1.5 to 0 eV": 0.5, "−0.3 to 0 eV": 0.39, "0 to 0.3 eV": 0.27, "0 to 1.5 eV": 0.32}, "shares_at_the_fermi_level_percent": {"Pd 4d": 49, "P 3p": 33, "the rest": 18}, "states_at_the_fermi_level_per_eV_per_atom_of_its_element": {"Pd 4d": 0.28, "P 3p": 0.38}}, "ground_state": {"method": "r²SCAN", "program": "our DFT code", "energy_above_hull_meV_per_atom": 25, "magnetic_order": "none"}, "notes_on_the_results": {"notes": ["Within 1.5 eV of the Fermi level the density of states, per eV and atom and averaged over about 0.1 eV, is highest (0.61) at −0.40 eV. Within 1.5 eV of the Fermi level it is lowest (0.25) at +0.25 eV."]}, "run_times": {"this_property": ["Our DFT code, r²SCAN single point with density of states (7 atoms, 9×9×9 k-mesh, 4,624-point k-mesh for the density of states): 23 s on 16 vCPUs (Intel Xeon)."]}}